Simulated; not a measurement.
{"subject": "A step of wet etching: the Hf–O bond of Hf(OH)₃–OTi(OH)₃, attacked in water by HF, with 3 further water molecules", "context": "The cluster is a free molecule that stands for one site of doped or mixed HfO₂, with no lattice to hold it. A metal starts with at most four neighbours here, fewer than it has in many solids, and so may react far more easily than its film. Its levels include its uptake of water, which is taken to be fast, so they aren't like for like with a nonmetal's. It can take up only the case's own few waters, which it shares with any second metal, so it may still have too few. The etchant is met in dilute HF. Clusters and etchants are crossed systematically, so this needn't be a workable etch, and one step's rate isn't a film's etch rate.", "cluster_smiles": "[OH][Ti]([OH])([OH])[O:2][Hf:1]([OH])([OH])[OH]", "etchant_smiles": "[FH:3]", "numbered_atoms": "1 is the centre, 2 leaves it, and 3 or an atom like it attacks. Protons on N, O, S and halogens are free to move, so the names are of the starting forms.", "total_charge": 0, "method": {"search": "A learned potential (OrbMol-v2), with a correction for the solvent that we fitted to DFT, searched at random for the complexes, intermediates and saddles, with protons passing directly or by way of the other molecules. It kept only paths on which the named etchant breaks the named bond, though a water may bind the centre too, and which leave the cluster's other bonds whole. So an attack by another of the molecules, on another bond or on a capping group may be faster. It also left out structures with a further bridge to a metal, which can be much lower. Most of that search ran on a quicker network that we taught to copy the potential, which then refined the lowest. A second search tried more of the waters on each metal, and other ways of sharing them and their protons, at the minima and saddles of the likelier paths, and a third did so again at those that then seemed to decide the barrier. DFT converged those that seemed clearly lower, and ωB97M-V chose among them. B3LYP-D4 binds each of a metal's ligands about 10 kJ/mol more weakly than ωB97M-V. That, and its liking for H₃O⁺, were then allowed for in choosing those forms, the paths and the side wells. All structures are closed shells, so no path by way of radicals, or of the solid's own electrons and holes, was searched.", "structures_and_vibrations": "B3LYP-D4 in PySCF, in a C-PCM continuum of water with SMD's radii (but at least 2 Å for metals), then converged the lowest candidates, followed each saddle downhill to both its ends by relaxations in short steps, and gave the vibrations, by differences of its forces. Its basis is def2-SVP on H to F, and def2-TZVP on heavier atoms without the main groups' f functions, with diffuse functions on N, chalcogens and halogens. Every structure, vibration and energy here is from DFT or beyond. ", "energies": "Final energies are single points by PySCF, in the def2-TZVPD basis with density fitting, in SMD's continuum of water at 25 °C, with SMD18's radii for Br and I and at least 2 Å for each metal. Elements past Kr have def2's scalar-relativistic core potentials, and there is no other relativity, no spin–orbit coupling and no counterpoise correction. The second continuum is C-PCM, with 1.2 times the van der Waals radii (1.32 Å for H, and at least 2.4 Å for metals) and no surface tensions. The values in a vacuum are on the same structures. There most ions with two or more negative charges don't bind their last electrons, which only the basis holds in. CCSD(T) is a composite estimate of its basis limit in a vacuum, with ωB97M-V's solvation energy added: Hartree–Fock in quadruple zeta, MP2's correlation extrapolated from triple and quadruple zeta (both by PySCF), and Psi4's DLPNO-CCSD(T) less its local MP2 in triple zeta, with its normal cut-offs, but for a tight one on pairs and looser ones on triples. The bases are jun-cc-pV(n+d)Z for H, B to F and Al to Cl, cc-pwCVnZ for the d block, and aug-cc-pwCVnZ less its highest diffuse shell for the heavier p block, with core potentials from Cu on. The d block's outer cores and the heavier p block's d shells are correlated, and other cores are frozen. On 14 small reactions of ours, the local approximation was 0.014 eV (0.6% of their mean size) from canonical CCSD(T) on average, and at most 0.04 eV (3%), and bound every complex a little too weakly.", "charges_and_bond_orders": "Charges, Wiberg's bond orders (both in intrinsic atomic orbitals) and frontier levels are ωB97M-V's in SMD. Atoms are numbered by their lines in that point's own structure, and angles are in degrees.", "free_energies": "A free energy adds to each method's energy the zero-point and thermal terms of a rigid rotor and harmonic oscillator, with Grimme's free-rotor entropy for soft modes, at 1 mol/L. Each state is the lowest arrangement that was found for it, with no symmetry number or entropy of conformers, so values are for one bond. Changes of conformer and of hydrogen bonds, the moves of protons away from an intermediate's centre or within the reactants' and products' complexes, and a metal's uptake of water are all taken to be fast.", "barriers_and_rates": "The barrier is the largest rise in free energy along the path, from the separate reactants, their complex, or any intermediate that is reached before that rise's top. B3LYP-D4, with estimated thermal terms, judges which minima off the path are so reached. But where such a minimum seemed deep enough to raise the barrier, and its way in lay within about 30 kJ/mol of that top, ωB97M-V at 25 °C settles it for all methods. Every method's barrier is along the path that is lowest by ωB97M-V, which needn't be its own lowest. Rates are Eyring's, with no tunnelling or recrossing. The continuum is that of pure water at 25 °C at every temperature, which is a rough stand-in for a hot or concentrated bath, and its own entropy is counted in the energy. Bringing molecules together costs a gas's entropy here, so a barrier from the separate reactants probably grows too fast with temperature, by roughly 15 kJ/mol in 100 K, and these rates give no reliable activation energy."}, "known_errors": "These calculations missed their check against measurements, in every method. On 31 measured rates of molecules in water, ωB97M-V's barriers are 13 kJ/mol (17%) off on average, which is over a hundredfold in rate. It orders 49 of 53 clearly different pairs of molecules' rates rightly, but its differences are about as far off as the measured ones are large. Against 19 etch rates of Si, Ge and their compounds, each taken as one site's barrier, it's 27 kJ/mol (30%) off, and orders only 16 of 21 clear pairs rightly, so it doesn't predict selectivities. Its 22 activation energies are 30 kJ/mol (51%) too low on average. No molecule tested an oxidation, fluoride's attack on Si, or any bond of Si or Ge but Si–O, and nothing tested HfO₂, ZrO₂, a low-k film or any III–V compound but AlN. For metals, ωB97M-V's barriers are 15 kJ/mol (29%) too low on average for eight exchanges on dissolved Al and Ga. Against nine etch rates of metals' oxides they are 44 (54%) too low, and order only 8 of 14 clear pairs rightly. In our own tests, three new searches in place of the one, with an earlier and less thorough way of following them up, moved 102 barriers by 4 kJ/mol (6%) on average, 13 of them by over 10, and by at most 26. Converging and vibrating the structures again in a triple-zeta basis on every atom moved 21 smaller cases' barriers by 1.2 kJ/mol (1.4%) on average, and by at most 4. The forces leave out the grid's response. Adding it, on a finer grid, moved 34 structures' free energies by 0.3 kJ/mol on average (0.4% of a typical barrier), and by at most 3.", "separate_reactants": {"about": "The zero of every level is the cluster alone at 1 mol/L, and the etchant together with its waters at 1 mol/L, each in the continuum. Its metal has taken up no more water there, so the other levels include any that it then binds.", "cluster": {"centre": "Hf6", "centre's_charge": 1.89, "centre's_neighbours": [{"atoms": "Hf6–O5", "group": "O(Ti), which leaves", "length_ang": 1.998, "bond_order": 0.81, "charge": -0.8, "hydrogen_bonds_accepted": 0}, {"atoms": "Hf6–O7", "group": "OH", "length_ang": 1.988, "bond_order": 0.88, "charge": -0.87, "hydrogen_bonds_accepted": 0, "angle_from_the_leaving_atom": 112}, {"atoms": "Hf6–O8", "group": "OH", "length_ang": 1.979, "bond_order": 0.9, "charge": -0.86, "hydrogen_bonds_accepted": 0, "angle_from_the_leaving_atom": 114}, {"atoms": "Hf6–O9", "group": "OH", "length_ang": 2.001, "bond_order": 0.81, "charge": -0.85, "hydrogen_bonds_accepted": 1, "angle_from_the_leaving_atom": 101}], "highest_filled_eV": -10.966, "lowest_empty_eV": 0.52}, "etchant_with_its_waters": {"molecules": "HF + 3 H₂O", "highest_filled_eV": -11.694}}, "mechanism": "binding first: the metal takes a new group, beside its waters or in place of one, and the bond breaks afterwards", "lowest_path_found": [{"point": "the reactants' complex", "molecules": "HfTiH₁₁O₉⁺ + F⁻ + H₂O", "free_energy_at_25_C_kJ_per_mol": {"ωB97M-V": -57.6, "PBE0-D3(BJ)": -47.0, "r²SCAN-D4": -58.5, "LC-ωPBE-D3(BJ)": -58.5, "ωB97M-V in C-PCM": -78.1}, "energy_without_thermal_terms_by_ωB97M-V_kJ_per_mol": -129.4, "centre": "Hf6", "centre's_charge": 1.73, "centre's_neighbours": [{"atoms": "Hf6–O5", "group": "O(Ti), which leaves", "length_ang": 2.074, "bond_order": 0.64, "charge": -0.77, "hydrogen_bonds_accepted": 0}, {"atoms": "Hf6–O7", "group": "OH₂", "length_ang": 2.233, "bond_order": 0.39, "charge": -0.7, "hydrogen_bonds_accepted": 0, "angle_from_the_leaving_atom": 85}, {"atoms": "Hf6–O8", "group": "OH", "length_ang": 1.997, "bond_order": 0.88, "charge": -0.85, "hydrogen_bonds_accepted": 0, "angle_from_the_leaving_atom": 99}, {"atoms": "Hf6–O9", "group": "OH", "length_ang": 2.004, "bond_order": 0.85, "charge": -0.86, "hydrogen_bonds_accepted": 0, "angle_from_the_leaving_atom": 165}, {"atoms": "Hf6–O11", "group": "OH₂", "length_ang": 2.15, "bond_order": 0.5, "charge": -0.73, "hydrogen_bonds_accepted": 0, "angle_from_the_leaving_atom": 87}, {"atoms": "Hf6–O13", "group": "OH₂", "length_ang": 2.318, "bond_order": 0.31, "charge": -0.71, "hydrogen_bonds_accepted": 0, "angle_from_the_leaving_atom": 83}]}, {"point": "saddle 1", "what": "Between the two ends of its descents, Hf6–F10 forms.", "unstable_mode_per_cm": "120i", "that_mode_mostly_changes": ["Hf6–F10"], "free_energy_at_25_C_kJ_per_mol": {"ωB97M-V": -26.5, "PBE0-D3(BJ)": -9.3, "r²SCAN-D4": -27.6, "LC-ωPBE-D3(BJ)": -21.9, "ωB97M-V in C-PCM": -44.4}, "energy_without_thermal_terms_by_ωB97M-V_kJ_per_mol": -113.8, "centre": "Hf6", "centre's_charge": 1.73, "centre's_neighbours": [{"atoms": "Hf6–O5", "group": "O(Ti), which leaves", "length_ang": 2.082, "bond_order": 0.62, "charge": -0.77, "hydrogen_bonds_accepted": 0}, {"atoms": "Hf6–O7", "group": "OH₂", "length_ang": 2.217, "bond_order": 0.42, "charge": -0.69, "hydrogen_bonds_accepted": 0, "angle_from_the_leaving_atom": 91}, {"atoms": "Hf6–O8", "group": "OH", "length_ang": 1.989, "bond_order": 0.91, "charge": -0.83, "hydrogen_bonds_accepted": 0, "angle_from_the_leaving_atom": 102}, {"atoms": "Hf6–O9", "group": "OH", "length_ang": 2.008, "bond_order": 0.83, "charge": -0.87, "hydrogen_bonds_accepted": 0, "angle_from_the_leaving_atom": 158}, {"atoms": "Hf6–F10", "group": "F", "length_ang": 2.81, "bond_order": 0.12, "charge": -0.69, "hydrogen_bonds_accepted": 3, "angle_from_the_leaving_atom": 80}, {"atoms": "Hf6–O11", "group": "OH₂", "length_ang": 2.329, "bond_order": 0.31, "charge": -0.72, "hydrogen_bonds_accepted": 0, "angle_from_the_leaving_atom": 83}, {"atoms": "Hf6–O13", "group": "OH₂", "length_ang": 2.262, "bond_order": 0.36, "charge": -0.71, "hydrogen_bonds_accepted": 0, "angle_from_the_leaving_atom": 85}]}, {"point": "intermediate 1", "what": "an intermediate with the bond whole, and a new group other than water on the metal", "molecules": "HfTiH₉O₈F + 2 H₂O", "free_energy_at_25_C_kJ_per_mol": {"ωB97M-V": -96.3, "PBE0-D3(BJ)": -82.6, "r²SCAN-D4": -93.6, "LC-ωPBE-D3(BJ)": -94.7, "ωB97M-V in C-PCM": -124.4}, "energy_without_thermal_terms_by_ωB97M-V_kJ_per_mol": -174.9, "centre": "Hf6", "centre's_charge": 1.75, "centre's_neighbours": [{"atoms": "Hf6–O5", "group": "O(Ti), which leaves", "length_ang": 2.088, "bond_order": 0.61, "charge": -0.77, "hydrogen_bonds_accepted": 0}, {"atoms": "Hf6–O7", "group": "OH₂", "length_ang": 2.283, "bond_order": 0.34, "charge": -0.71, "hydrogen_bonds_accepted": 0, "angle_from_the_leaving_atom": 83}, {"atoms": "Hf6–O8", "group": "OH", "length_ang": 2.006, "bond_order": 0.83, "charge": -0.87, "hydrogen_bonds_accepted": 0, "angle_from_the_leaving_atom": 164}, {"atoms": "Hf6–F10", "group": "F", "length_ang": 1.992, "bond_order": 0.68, "charge": -0.58, "hydrogen_bonds_accepted": 0, "angle_from_the_leaving_atom": 96}, {"atoms": "Hf6–O11", "group": "OH", "length_ang": 2.036, "bond_order": 0.75, "charge": -0.84, "hydrogen_bonds_accepted": 1, "angle_from_the_leaving_atom": 92}, {"atoms": "Hf6–O13", "group": "OH₂", "length_ang": 2.29, "bond_order": 0.34, "charge": -0.72, "hydrogen_bonds_accepted": 0, "angle_from_the_leaving_atom": 82}]}, {"point": "saddle 2", "what": "Between the two ends of its descents, H25 moves from O13 to O5.", "unstable_mode_per_cm": "667i", "that_mode_mostly_changes": ["O5–H25", "O13–H25"], "free_energy_at_25_C_kJ_per_mol": {"ωB97M-V": -47.6, "PBE0-D3(BJ)": -39.1, "r²SCAN-D4": -53.3, "LC-ωPBE-D3(BJ)": -49.9, "ωB97M-V in C-PCM": -63.8}, "energy_without_thermal_terms_by_ωB97M-V_kJ_per_mol": -123.5, "centre": "Hf6", "centre's_charge": 1.78, "centre's_neighbours": [{"atoms": "Hf6–O5", "group": "O(Ti), which leaves", "length_ang": 2.102, "bond_order": 0.59, "charge": -0.85, "hydrogen_bonds_accepted": 1}, {"atoms": "Hf6–O7", "group": "OH", "length_ang": 2.047, "bond_order": 0.73, "charge": -0.86, "hydrogen_bonds_accepted": 1, "angle_from_the_leaving_atom": 91}, {"atoms": "Hf6–O8", "group": "OH", "length_ang": 1.993, "bond_order": 0.88, "charge": -0.85, "hydrogen_bonds_accepted": 0, "angle_from_the_leaving_atom": 100}, {"atoms": "Hf6–O9", "group": "OH₂", "length_ang": 2.317, "bond_order": 0.31, "charge": -0.71, "hydrogen_bonds_accepted": 0, "angle_from_the_leaving_atom": 81}, {"atoms": "Hf6–F10", "group": "F", "length_ang": 2.004, "bond_order": 0.66, "charge": -0.59, "hydrogen_bonds_accepted": 0, "angle_from_the_leaving_atom": 160}, {"atoms": "Hf6–O11", "group": "OH₂", "length_ang": 2.294, "bond_order": 0.34, "charge": -0.71, "hydrogen_bonds_accepted": 0, "angle_from_the_leaving_atom": 84}], "other_changing_bonds": [{"atoms": "O5–H25", "length_ang": 1.288, "bond_order": 0.34}, {"atoms": "O13–H25", "length_ang": 1.155, "bond_order": 0.47}]}, {"point": "intermediate 2", "what": "an intermediate with the bond whole, and a new group other than water on the metal", "molecules": "HfTiH₁₁O₉F + H₂O", "free_energy_at_25_C_kJ_per_mol": {"ωB97M-V": -85.3, "PBE0-D3(BJ)": -63.1, "r²SCAN-D4": -79.8, "LC-ωPBE-D3(BJ)": -83.8, "ωB97M-V in C-PCM": -109.1}, "energy_without_thermal_terms_by_ωB97M-V_kJ_per_mol": -165.6, "centre": "Hf6", "centre's_charge": 1.77, "centre's_neighbours": [{"atoms": "Hf6–O5", "group": "OH(Ti), which leaves", "length_ang": 2.16, "bond_order": 0.48, "charge": -0.82, "hydrogen_bonds_accepted": 0}, {"atoms": "Hf6–O7", "group": "OH₂", "length_ang": 2.255, "bond_order": 0.37, "charge": -0.72, "hydrogen_bonds_accepted": 0, "angle_from_the_leaving_atom": 80}, {"atoms": "Hf6–O8", "group": "OH₂", "length_ang": 2.27, "bond_order": 0.35, "charge": -0.72, "hydrogen_bonds_accepted": 0, "angle_from_the_leaving_atom": 83}, {"atoms": "Hf6–F10", "group": "F", "length_ang": 1.99, "bond_order": 0.69, "charge": -0.58, "hydrogen_bonds_accepted": 0, "angle_from_the_leaving_atom": 92}, {"atoms": "Hf6–O11", "group": "OH", "length_ang": 2.042, "bond_order": 0.73, "charge": -0.84, "hydrogen_bonds_accepted": 1, "angle_from_the_leaving_atom": 86}, {"atoms": "Hf6–O13", "group": "OH", "length_ang": 1.97, "bond_order": 0.95, "charge": -0.82, "hydrogen_bonds_accepted": 0, "angle_from_the_leaving_atom": 167}]}, {"point": "saddle 3", "what": "Between the two ends of its descents, Hf6–O5 breaks.", "unstable_mode_per_cm": "54i", "that_mode_mostly_changes": ["O5–Hf6"], "free_energy_at_25_C_kJ_per_mol": {"ωB97M-V": -26.3, "PBE0-D3(BJ)": -19.0, "r²SCAN-D4": -29.5, "LC-ωPBE-D3(BJ)": -25.1, "ωB97M-V in C-PCM": -38.5}, "energy_without_thermal_terms_by_ωB97M-V_kJ_per_mol": -102.7, "centre": "Hf6", "centre's_charge": 1.84, "centre's_neighbours": [{"atoms": "Hf6–O5", "group": "OH(Ti), which leaves", "length_ang": 3.272, "bond_order": 0.05, "charge": -0.77, "hydrogen_bonds_accepted": 0}, {"atoms": "Hf6–O7", "group": "OH", "length_ang": 2.039, "bond_order": 0.74, "charge": -0.85, "hydrogen_bonds_accepted": 1, "angle_from_the_leaving_atom": 86}, {"atoms": "Hf6–O8", "group": "OH", "length_ang": 1.974, "bond_order": 0.93, "charge": -0.84, "hydrogen_bonds_accepted": 0, "angle_from_the_leaving_atom": 171}, {"atoms": "Hf6–O9", "group": "OH", "length_ang": 2.03, "bond_order": 0.74, "charge": -0.86, "hydrogen_bonds_accepted": 1, "angle_from_the_leaving_atom": 74}, {"atoms": "Hf6–F10", "group": "F", "length_ang": 2.0, "bond_order": 0.66, "charge": -0.59, "hydrogen_bonds_accepted": 0, "angle_from_the_leaving_atom": 71}, {"atoms": "Hf6–O12", "group": "OH₂", "length_ang": 2.268, "bond_order": 0.36, "charge": -0.71, "hydrogen_bonds_accepted": 0, "angle_from_the_leaving_atom": 74}]}, {"point": "the products' complex", "molecules": "HfH₈O₅F⁺ + TiH₃O₄⁻ + H₂O", "free_energy_at_25_C_kJ_per_mol": {"ωB97M-V": -68.6, "PBE0-D3(BJ)": -54.1, "r²SCAN-D4": -67.7, "LC-ωPBE-D3(BJ)": -68.7, "ωB97M-V in C-PCM": -87.7}, "energy_without_thermal_terms_by_ωB97M-V_kJ_per_mol": -143.2, "centre": "Hf6", "centre's_charge": 1.77, "centre's_neighbours": [{"atoms": "Hf6–O5", "group": "OH(Ti), which leaves", "length_ang": 6.501, "bond_order": 0, "charge": -0.83, "hydrogen_bonds_accepted": 0}, {"atoms": "Hf6–O7", "group": "OH₂", "length_ang": 2.269, "bond_order": 0.35, "charge": -0.71, "hydrogen_bonds_accepted": 0}, {"atoms": "Hf6–O8", "group": "OH₂", "length_ang": 2.236, "bond_order": 0.39, "charge": -0.72, "hydrogen_bonds_accepted": 0}, {"atoms": "Hf6–O9", "group": "OH", "length_ang": 1.974, "bond_order": 0.93, "charge": -0.83, "hydrogen_bonds_accepted": 0}, {"atoms": "Hf6–F10", "group": "F", "length_ang": 1.99, "bond_order": 0.68, "charge": -0.58, "hydrogen_bonds_accepted": 0}, {"atoms": "Hf6–O11", "group": "OH", "length_ang": 2.003, "bond_order": 0.85, "charge": -0.86, "hydrogen_bonds_accepted": 0}, {"atoms": "Hf6–O13", "group": "OH₂", "length_ang": 2.237, "bond_order": 0.38, "charge": -0.71, "hydrogen_bonds_accepted": 0}]}], "barrier": {"at_25_C_kJ_per_mol": {"ωB97M-V": 70.0, "PBE0-D3(BJ)": 63.6, "r²SCAN-D4": 64.1, "LC-ωPBE-D3(BJ)": 69.7, "ωB97M-V in C-PCM": 85.8}, "range_over_the_methods_kJ_per_mol": 22.2, "that_range_as_percent_of_ωB97M-V's_barrier": 32, "by_ωB97M-V_it_runs": "from intermediate 1 to saddle 3", "its_parts_by_ωB97M-V_kJ_per_mol": {"energy_in_a_vacuum": 49.8, "the_continuum": 22.4, "zero_point_energy": -3.9, "thermal_enthalpy": -2.9, "minus_T_times_entropy": 4.6}, "the_same_rise_by_the_structures'_B3LYP-D4_kJ_per_mol": 63.7}, "rates": [{"celsius": 25, "barrier_by_ωB97M-V_kJ_per_mol": 70.0, "log10_of_the_rate_per_second_with_1_mol_per_L_of_etchant": {"ωB97M-V": 0.5, "PBE0-D3(BJ)": 1.6, "r²SCAN-D4": 1.6, "LC-ωPBE-D3(BJ)": 0.6, "ωB97M-V in C-PCM": -2.2}}, {"celsius": 80, "barrier_by_ωB97M-V_kJ_per_mol": 70.9, "log10_of_the_rate_per_second_with_1_mol_per_L_of_etchant": {"ωB97M-V": 2.4, "PBE0-D3(BJ)": 3.3, "r²SCAN-D4": 3.3, "LC-ωPBE-D3(BJ)": 2.4, "ωB97M-V in C-PCM": 0.0}}], "another_path": {"mechanism": "binding first: the metal takes a new group, beside its waters or in place of one, and the bond breaks afterwards", "points": ["the reactants' complex", "saddle 1", "intermediate 1", "saddle 2", "intermediate 2", {"point": "saddle 4", "what": "Between the two ends of its descents, H17 moves from O12 to O5 and H21 moves from O13 to O12.", "unstable_mode_per_cm": "617i", "that_mode_mostly_changes": ["O5–H17", "O12–H17"], "free_energy_at_25_C_kJ_per_mol": {"ωB97M-V": -34.9, "PBE0-D3(BJ)": -20.3, "r²SCAN-D4": -42.2, "LC-ωPBE-D3(BJ)": -34.1, "ωB97M-V in C-PCM": -55.6}, "energy_without_thermal_terms_by_ωB97M-V_kJ_per_mol": -106.7, "centre": "Hf6", "centre's_charge": 1.79, "centre's_neighbours": [{"atoms": "Hf6–O5", "group": "OH(Ti), which leaves", "length_ang": 2.29, "bond_order": 0.35, "charge": -0.77, "hydrogen_bonds_accepted": 1}, {"atoms": "Hf6–O7", "group": "OH₂", "length_ang": 2.307, "bond_order": 0.32, "charge": -0.73, "hydrogen_bonds_accepted": 0, "angle_from_the_leaving_atom": 80}, {"atoms": "Hf6–O8", "group": "OH", "length_ang": 2.059, "bond_order": 0.7, "charge": -0.85, "hydrogen_bonds_accepted": 1, "angle_from_the_leaving_atom": 89}, {"atoms": "Hf6–F10", "group": "F", "length_ang": 1.991, "bond_order": 0.69, "charge": -0.57, "hydrogen_bonds_accepted": 0, "angle_from_the_leaving_atom": 169}, {"atoms": "Hf6–O11", "group": "OH", "length_ang": 1.997, "bond_order": 0.87, "charge": -0.86, "hydrogen_bonds_accepted": 0, "angle_from_the_leaving_atom": 89}, {"atoms": "Hf6–O13", "group": "OH", "length_ang": 2.12, "bond_order": 0.58, "charge": -0.86, "hydrogen_bonds_accepted": 1, "angle_from_the_leaving_atom": 85}], "other_changing_bonds": [{"atoms": "O5–H17", "length_ang": 1.278, "bond_order": 0.35}, {"atoms": "O12–H17", "length_ang": 1.159, "bond_order": 0.47}, {"atoms": "O12–H21", "length_ang": 1.052, "bond_order": 0.61}, {"atoms": "O13–H21", "length_ang": 1.483, "bond_order": 0.22}]}, {"point": "intermediate 3", "what": "an intermediate with the bond whole, and a new group other than water on the metal", "molecules": "HfTiH₁₁O₉F + H₂O", "free_energy_at_25_C_kJ_per_mol": {"ωB97M-V": -50.0, "PBE0-D3(BJ)": -30.7, "r²SCAN-D4": -48.9, "LC-ωPBE-D3(BJ)": -45.1, "ωB97M-V in C-PCM": -69.9}, "energy_without_thermal_terms_by_ωB97M-V_kJ_per_mol": -127.7, "centre": "Hf6", "centre's_charge": 1.79, "centre's_neighbours": [{"atoms": "Hf6–O5", "group": "OH₂(Ti), which leaves", "length_ang": 2.499, "bond_order": 0.21, "charge": -0.69, "hydrogen_bonds_accepted": 0}, {"atoms": "Hf6–O7", "group": "OH", "length_ang": 2.037, "bond_order": 0.75, "charge": -0.85, "hydrogen_bonds_accepted": 1, "angle_from_the_leaving_atom": 87}, {"atoms": "Hf6–O8", "group": "OH", "length_ang": 1.984, "bond_order": 0.91, "charge": -0.84, "hydrogen_bonds_accepted": 0, "angle_from_the_leaving_atom": 170}, {"atoms": "Hf6–O9", "group": "OH", "length_ang": 2.067, "bond_order": 0.66, "charge": -0.87, "hydrogen_bonds_accepted": 1, "angle_from_the_leaving_atom": 80}, {"atoms": "Hf6–F10", "group": "F", "length_ang": 2.012, "bond_order": 0.64, "charge": -0.6, "hydrogen_bonds_accepted": 0, "angle_from_the_leaving_atom": 77}, {"atoms": "Hf6–O12", "group": "OH₂", "length_ang": 2.28, "bond_order": 0.35, "charge": -0.72, "hydrogen_bonds_accepted": 0, "angle_from_the_leaving_atom": 78}]}, {"point": "saddle 5", "what": "Between the two ends of its descents, Hf6–O5 breaks.", "unstable_mode_per_cm": "67i", "that_mode_mostly_changes": ["O5–Hf6"], "free_energy_at_25_C_kJ_per_mol": {"ωB97M-V": -24.3, "PBE0-D3(BJ)": 1.8, "r²SCAN-D4": -16.8, "LC-ωPBE-D3(BJ)": -21.1, "ωB97M-V in C-PCM": -41.1}, "energy_without_thermal_terms_by_ωB97M-V_kJ_per_mol": -104.5, "centre": "Hf6", "centre's_charge": 1.83, "centre's_neighbours": [{"atoms": "Hf6–O5", "group": "OH₂(Ti), which leaves", "length_ang": 2.832, "bond_order": 0.1, "charge": -0.7, "hydrogen_bonds_accepted": 0}, {"atoms": "Hf6–O7", "group": "OH", "length_ang": 2.056, "bond_order": 0.7, "charge": -0.89, "hydrogen_bonds_accepted": 1, "angle_from_the_leaving_atom": 62}, {"atoms": "Hf6–O8", "group": "OH", "length_ang": 2.052, "bond_order": 0.69, "charge": -0.87, "hydrogen_bonds_accepted": 1, "angle_from_the_leaving_atom": 78}, {"atoms": "Hf6–O9", "group": "OH₂", "length_ang": 2.225, "bond_order": 0.39, "charge": -0.73, "hydrogen_bonds_accepted": 0, "angle_from_the_leaving_atom": 81}, {"atoms": "Hf6–F10", "group": "F", "length_ang": 1.991, "bond_order": 0.69, "charge": -0.58, "hydrogen_bonds_accepted": 0, "angle_from_the_leaving_atom": 84}, {"atoms": "Hf6–O12", "group": "OH", "length_ang": 1.977, "bond_order": 0.92, "charge": -0.84, "hydrogen_bonds_accepted": 0, "angle_from_the_leaving_atom": 170}]}, "the products' complex"], "barrier_at_25_C_kJ_per_mol": {"ωB97M-V": 72.0, "PBE0-D3(BJ)": 84.4, "r²SCAN-D4": 76.8, "LC-ωPBE-D3(BJ)": 73.6, "ωB97M-V in C-PCM": 83.3}}, "net_reaction": {"about": "That bond's reaction with the neutral reagent, between separate molecules in the continuum with no explicit water, each at 1 mol/L but for water, which is pure. Against eight measured equilibria, ωB97M-V's net reactions are 28 kJ/mol (109%) too favourable for the four in which HF replaces a borate's OH, and 6 (47%) off on average for the rest. Against the NBS tables (Wagman et al., J. Phys. Chem. Ref. Data 11, Suppl. 2, 1982), ωB97M-V in SMD hydrates a lone HF 14 kJ/mol (43%) too weakly, and a water 4 kJ/mol (16%) too strongly, which by itself makes the side with HF too high.", "smiles": "F + [OH][Ti]([OH])([OH])[O][Hf]([OH])([OH])[OH] >> [OH][Hf]([OH])([OH])[F] + [OH][Ti]([OH])([OH])[OH]", "free_energy_at_25_C_kJ_per_mol": {"ωB97M-V": -40.9, "PBE0-D3(BJ)": -37.7, "r²SCAN-D4": -40.8, "LC-ωPBE-D3(BJ)": -43.0, "CCSD(T)": -28.3, "ωB97M-V in C-PCM": -39.4}, "energy_without_thermal_terms_by_ωB97M-V_kJ_per_mol": -20.8}, "other_saddles_or_held_points": {"about": "These are the structures' own B3LYP-D4 energies, with no thermal terms, above the reactants' complex. None is on the paths above.", "list": [{"between": ["the products' complex", "intermediate 1"], "is_a_saddle": true, "energy_kJ_per_mol": 27.0, "changing_bonds_ang": ["O–Hf 3.31"]}]}, "starts_in_the_search": 10626, "series": ["Hf(OH)₃ bound to a metal through O, in which what changes is the group that leaves", "Hf(OH)₃–OTi(OH)₃ with each etchant"], "structures_ang": {"the separate cluster": ["O -1.868 -0.733 -0.829", "Ti -1.144 0.907 -1.167", "O -2.305 2.249 -0.706", "O -0.776 1.115 -2.953", "O 0.347 0.923 -0.173", "Hf 1.248 -0.377 1.048", "O 1.393 0.320 2.903", "O 3.083 -0.868 0.492", "O -0.031 -1.913 0.957", "H -1.356 -1.322 -0.225", "H -2.682 2.378 0.179", "H -0.194 0.531 -3.464", "H 0.647 0.546 3.477", "H 3.427 -0.907 -0.412", "H 0.211 -2.847 0.873"], "the reactants' complex": ["O 3.289 -1.248 1.112", "Ti 2.082 0.057 0.622", "O 1.984 0.233 -1.265", "O 2.554 1.627 1.383", "O 0.425 -0.329 1.031", "Hf -1.560 -0.026 0.512", "O -1.328 -1.906 -0.669", "O -2.432 -0.978 2.036", "O -3.271 0.436 -0.425", "F 0.564 3.061 2.136", "O -1.389 1.921 1.407", "O 0.812 -2.083 -2.166", "O -0.612 0.919 -1.380", "H 3.043 -2.179 1.234", "H 2.682 0.677 -1.771", "H 1.815 2.235 1.699", "H -0.505 -2.008 -1.251", "H -1.985 -1.460 2.745", "H -3.504 0.878 -1.251", "H -2.089 -2.196 -1.196", "H -0.489 2.448 1.746", "H -2.110 2.560 1.309", "H 1.372 -2.842 -1.941", "H 1.340 -1.285 -1.919", "H 0.358 0.742 -1.509", "H -1.047 0.745 -2.228"], "saddle 1": ["O 3.581 -0.553 1.318", "Ti 2.133 0.214 0.484", "O 2.080 -0.098 -1.382", "O 2.129 2.016 0.755", "O 0.571 -0.385 0.994", "Hf -1.436 -0.007 0.587", "O -1.498 -1.682 -0.864", "O -2.341 -1.309 1.787", "O -3.061 1.026 0.014", "F -0.420 2.611 0.484", "O -0.591 0.861 -1.402", "O 0.658 -2.245 -2.194", "O -1.352 1.349 2.396", "H 3.554 -1.371 1.838", "H 2.761 0.267 -1.969", "H 1.205 2.389 0.679", "H -1.864 -2.523 -0.550", "H -2.327 -2.275 1.768", "H -3.112 1.823 -0.529", "H -0.675 -1.904 -1.420", "H 0.304 0.525 -1.636", "H -0.434 1.768 -1.041", "H 1.264 -1.491 -1.973", "H 0.537 -2.207 -3.156", "H -0.740 1.082 3.102", "H -0.927 2.116 1.909"], "intermediate 1": ["O -0.311 3.185 0.123", "Ti -1.249 1.643 0.296", "O -2.856 1.999 1.125", "O -1.498 0.841 -1.407", "O -0.302 0.427 1.115", "Hf 1.139 -1.061 0.853", "O 0.690 -0.696 -1.356", "O 2.184 -2.627 0.160", "O -2.661 -1.591 -0.874", "F 1.246 -1.578 2.773", "O 2.645 0.309 0.851", "O 2.366 2.930 0.297", "O -0.720 -2.391 0.730", "H 0.686 3.151 0.169", "H -3.293 1.374 1.724", "H -1.770 1.363 -2.179", "H 0.676 -1.467 -1.944", "H 2.204 -3.170 -0.637", "H -3.509 -1.450 -0.425", "H -0.123 -0.154 -1.555", "H -0.559 -3.327 0.532", "H 3.563 0.043 0.698", "H 2.800 3.080 -0.557", "H 2.492 1.958 0.485", "H -1.486 -2.102 0.145", "H -2.354 -0.691 -1.142"], "saddle 2": ["O -1.732 0.650 -1.367", "Ti -1.374 1.428 0.351", "O -2.466 0.836 1.494", "O -1.301 3.287 0.301", "O 0.295 0.648 0.716", "Hf 0.801 -1.349 1.133", "O 2.407 -1.257 -0.132", "O 1.758 -1.097 2.863", "O -0.473 -1.690 -0.772", "F 0.629 -3.340 1.274", "O -1.227 -1.389 2.203", "O 0.360 1.302 -2.985", "O 1.984 1.237 -0.929", "H -2.636 0.514 -1.689", "H -1.806 -0.586 2.012", "H -1.828 3.857 0.880", "H 3.292 -1.512 0.169", "H 2.090 -0.281 3.261", "H -1.039 -2.474 -0.842", "H -1.005 -0.915 -1.101", "H -1.787 -2.173 2.087", "H 0.510 0.608 -3.645", "H 1.452 1.257 -1.791", "H -0.468 1.039 -2.506", "H 1.174 1.077 -0.121", "H 2.388 0.324 -0.863"], "intermediate 2": ["O 0.476 1.051 2.588", "Ti 1.088 1.490 0.800", "O 2.254 2.877 1.293", "O 2.444 1.050 -0.808", "O 0.762 -0.509 0.486", "Hf -0.181 -1.567 -1.143", "O -1.658 -1.973 0.512", "O -1.383 0.349 -1.336", "O -0.184 2.244 -0.004", "F 0.760 -3.264 -0.700", "O 1.283 -0.761 -2.316", "O -1.847 -0.262 2.481", "O -1.419 -2.319 -2.479", "H 1.164 -0.560 -3.255", "H 3.076 2.667 1.764", "H 2.782 1.814 -1.300", "H -2.547 -2.278 0.274", "H -1.617 0.626 -2.235", "H -0.986 1.153 -0.866", "H -1.757 -1.307 1.270", "H -2.245 -2.381 -2.968", "H 2.075 0.395 -1.480", "H -2.538 0.395 2.305", "H 0.479 1.774 3.233", "H 0.716 -0.966 1.340", "H -0.995 0.263 2.544"], "saddle 3": ["O 2.069 -0.690 1.491", "Ti 0.748 0.441 2.186", "O 0.735 0.352 4.011", "O 1.071 2.155 1.739", "O -0.786 -0.103 1.438", "Hf -0.325 -1.334 -1.559", "O -1.826 -0.092 -2.159", "O 0.099 -2.319 -3.217", "O 1.033 0.163 -1.365", "F -1.619 -2.494 -0.571", "O 0.154 2.674 -0.733", "O 1.140 -2.425 -0.213", "O -2.344 1.459 -0.059", "H 2.978 -0.724 1.827", "H 0.168 -0.239 4.532", "H 0.786 2.459 0.827", "H -1.714 0.475 -2.936", "H 0.811 -2.089 -3.832", "H 1.763 0.120 -0.729", "H -1.430 0.482 0.942", "H 0.462 1.790 -1.063", "H -0.790 2.519 -0.530", "H 1.571 -1.844 0.488", "H 0.825 -3.226 0.235", "H -2.292 0.900 -0.885", "H -3.284 1.589 0.133"], "the products' complex": ["O -1.703 -1.170 -0.561", "Ti -2.267 -0.278 0.772", "O -2.129 1.547 0.280", "O -0.989 -0.567 2.134", "O -3.978 -0.738 1.295", "Hf 2.011 0.870 -0.656", "O 0.435 2.145 0.364", "O 1.321 -0.660 0.822", "O 2.269 2.113 -2.168", "F 3.192 1.769 0.669", "O 3.276 -0.556 -1.272", "O 0.392 -2.914 -0.287", "O 0.227 0.111 -1.772", "H 0.524 -0.497 1.403", "H -2.638 2.202 0.784", "H -1.108 -0.141 2.997", "H 0.607 2.475 1.259", "H 1.142 -1.564 0.439", "H 1.949 2.441 -3.016", "H -0.553 1.949 0.312", "H -4.524 -1.406 0.853", "H 3.497 -1.372 -0.802", "H 0.198 -3.622 0.345", "H -0.460 -2.419 -0.395", "H -0.536 -0.388 -1.331", "H -0.153 0.670 -2.467"], "saddle 4": ["O 1.898 1.274 -2.145", "Ti 2.088 0.405 -0.501", "O 2.249 -1.394 -0.545", "O 3.843 0.847 -0.196", "O -0.117 0.075 -0.857", "Hf -1.474 -1.408 0.239", "O -0.573 -0.280 2.037", "O 0.148 -2.653 0.472", "O 1.359 1.169 1.074", "F -2.615 -2.448 1.497", "O -2.054 -2.149 -1.523", "O -1.461 2.064 -0.569", "O -2.859 0.196 0.312", "H -3.408 0.348 1.095", "H 2.696 1.638 -2.557", "H 4.194 1.751 -0.200", "H -0.707 1.204 -0.756", "H 0.439 -3.017 1.320", "H 0.195 0.315 1.757", "H -1.204 0.298 2.496", "H -2.186 1.441 -0.128", "H -2.664 -1.775 -2.173", "H -1.101 2.634 0.132", "H 1.987 1.552 1.706", "H 1.489 -1.944 -0.181", "H -0.165 -0.141 -1.804"], "intermediate 3": ["O 1.492 -1.325 1.752", "Ti 1.029 0.476 2.104", "O -0.391 0.797 3.237", "O 1.303 1.594 0.727", "O -0.728 -0.268 0.660", "Hf -0.444 -0.867 -1.750", "O -2.198 0.112 -2.088", "O -0.031 -1.603 -3.546", "O 0.611 0.911 -1.697", "F -1.286 -2.526 -0.984", "O 2.385 0.910 3.258", "O 1.446 -1.746 -0.826", "O -2.576 1.532 0.179", "H 2.249 -1.699 2.229", "H -1.270 1.059 2.924", "H 1.042 1.373 -0.226", "H -2.990 -0.303 -2.459", "H 0.349 -1.174 -4.324", "H 0.279 1.685 -2.176", "H -1.422 0.464 0.622", "H 3.286 1.111 2.959", "H -1.166 -1.016 1.099", "H 2.284 -1.434 -1.201", "H 1.524 -1.636 0.175", "H -2.562 1.147 -0.738", "H -2.216 2.428 0.091"], "saddle 5": ["O -2.332 1.199 2.481", "Ti -1.294 -0.153 1.669", "O -1.368 1.393 -0.170", "O -1.441 -1.442 2.700", "O -0.323 -1.299 -0.036", "Hf 1.801 -0.368 -1.663", "O 2.240 -1.771 -0.226", "O 0.281 0.902 -2.201", "O 1.997 1.059 0.034", "F 1.190 -1.776 -2.930", "O 0.501 0.498 1.997", "O 3.492 0.186 -2.522", "O -2.993 -0.808 0.387", "H -2.795 0.991 3.307", "H -0.747 1.239 -0.938", "H 1.396 0.859 0.855", "H 2.838 -1.568 0.508", "H -0.231 0.719 -3.003", "H 1.893 2.001 -0.170", "H -0.899 -1.959 -0.452", "H 1.023 0.030 2.666", "H 0.516 -1.764 0.212", "H 3.581 0.756 -3.300", "H -1.240 2.314 0.099", "H -3.764 -1.150 0.868", "H -3.323 -0.087 -0.174"]}, "run_times": ["search by a learned potential (OrbMol-v2) plus a model of solvation (26 atoms): 697 s on 32 vCPUs (AMD EPYC).", "convergence of saddles, with the descents to their ends, by B3LYP-D4 in C-PCM water, in PySCF, 11 runs (26 atoms): 490 to 1,611 s each on 16 vCPUs (AMD EPYC, Intel Xeon).", "relaxation of the lowest candidates by B3LYP-D4 in C-PCM water, in PySCF, 10 runs (26 atoms): 251 to 1,000 s each on 16 vCPUs (AMD EPYC, Intel Xeon).", "search by a learned potential (OrbMol-v2) plus a model of solvation, 5 runs (11 to 26 atoms): 125 to 2,111 s each on 16 vCPUs (AMD EPYC, Intel Xeon).", "vibrations by B3LYP-D4 in C-PCM water, in PySCF, 11 runs (26 atoms): 645 to 1,031 s each on 32 vCPUs (AMD EPYC, Intel Xeon).", "def2-TZVPD single points in PySCF, in four functionals in SMD water, and in ωB97M-V also in C-PCM and a vacuum, 18 runs (26 atoms): 782 to 1,140 s each on 8 vCPUs (AMD EPYC, Intel Xeon).", "relaxation of the lowest candidates by B3LYP-D4 in C-PCM water, in PySCF (15 atoms): 402 s on 8 vCPUs (AMD EPYC).", "vibrations by B3LYP-D4 in C-PCM water, in PySCF (15 atoms): 291 s on 16 vCPUs (AMD EPYC).", "relaxation of the lowest candidates by B3LYP-D4 in C-PCM water, in PySCF, 8 runs (2 to 11 atoms): 12 to 163 s each on 4 vCPUs (AMD EPYC, Intel Xeon).", "vibrations by B3LYP-D4 in C-PCM water, in PySCF, 5 runs (2 to 11 atoms): 7 to 149 s each on 4 vCPUs (AMD EPYC, Intel Xeon).", "def2-TZVPD single points in PySCF, in four functionals in SMD water, and in ωB97M-V also in C-PCM and a vacuum, 6 runs (2 to 15 atoms): 11 to 502 s each on 4 vCPUs (AMD EPYC, Intel Xeon).", "search by a learned potential (OrbMol-v2) plus a model of solvation, 3 runs (2 to 9 atoms): 11 to 249 s each on 4 vCPUs (AMD EPYC, Intel Xeon)."]}